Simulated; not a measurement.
{"material": "amorphous Ge₁₀Sb₈Te₈₂", "nominal_atomic_percent": {"Ge": 10.0, "Sb": 8.0, "Te": 82.0}, "how_its_cells_were_made": "A learned potential (a NEP) cooled 6 melts of about 100 atoms (starting temperature 1200 K) at 0.7 K/ps, under 0.3 GPa, and another, PET-MAD, annealed them. VASP, in r²SCAN+rVV10 without spin, then relaxed each glass's atoms and volume at 0 K. The melts were cooled under a load, which was chosen to bring six trial glasses near their measured densities. So fast a quench leaves more disorder than a real glass has, and the composition may really crystallise or unmix.", "cells": 6, "density": {"method": "The volume that VASP's r²SCAN+rVV10 gave after the learned potential's quench.", "known_error": "It was about 4% under the measured density in 32 chalcogenide glasses and films.", "g_per_cm3": 5.68}, "thermal_conductivity": {"method": "Calculated by the harmonic theory of Allen and Feldman, in r²SCAN+rVV10 without spin, by our plane-wave PAW DFT code. That relaxed each cell's atoms again at its volume, to 0.003 eV/Å, and found its force constants by perturbation theory, at 300 eV and Γ. They were interpolated to 4×4×4 wavevectors, with the long-ranged forces of the Born charges. Those forces are left out in cells 1, 2, 4, 5 and 6, where the filled and empty levels at that k-point, which may be a defect's, lie within 0.5 eV, and the levels there are smeared by 0.05 eV. A mode's diffusivity sums its couplings to the others by the heat flux, and we gave that sum's delta function a Gaussian's standard deviation of 0.25 to 0.27 meV, which is four spacings of the lower half of the modes. The modes have Bose–Einstein statistics, and the structure is frozen at every temperature. Anharmonicity, the long free paths of sound waves, any electrons' heat and a film's interfaces are left out.", "known_error": "It usually reads low, and it failed its check on changes. For about 35 chalcogenide glasses and films at room temperature, it gave a median of about 0.75 of the measured value, and 0.6 to 1.15 for eight in ten. Most bulk selenides read about 0.7, as did Ge₂Sb₂Te₅, the best-measured film, while one laboratory's films and two Te-rich glasses mostly read high. It followed the changes among bulk Ge–Ga–Se glasses, but among like tellurides it did worse than assuming none. Other temperatures are unchecked, and many such glasses soften or crystallise below 600 K.", "numerical_tests": "In tests on about ten chalcogenide cells, another k-point moved the value at 300 K by up to 4%, and the recommended 500 eV by about 1% at most. Leaving out the Born charges' forces lowered it by 2 to 6%. VASP's force constants, with our own sum, gave 7% more in one cell. Twice the atoms moved GeSe₂'s by −1 ± 3%.", "cautions": ["Some of these results are doubtful; see the notes after them."], "at_300_k_w_per_m_k": 0.137, "its_standard_error_over_the_cells": 0.003, "by_cell_at_300_k_w_per_m_k": {"1": 0.135, "2": 0.137, "3": 0.142, "4": 0.126, "5": 0.141, "6": 0.143}, "thermal_diffusivity_at_300_k_mm2_per_s": 0.121, "by_temperature_w_per_m_k": {"100 K": 0.13, "150 K": 0.135, "200 K": 0.136, "250 K": 0.137, "300 K": 0.137, "400 K": 0.138, "500 K": 0.138, "600 K": 0.138}, "notes_on_the_results": {"cautions": ["In cells 2 and 4, some interpolated modes away from Γ are imaginary, and are left out."]}}, "minimum_thermal_conductivity": {"method": "Cahill and Pohl's formula, for comparison, with the speeds of sound from Voigt's averages of VASP's r²SCAN+rVV10 elastic constants. For those a learned potential proposed how the ions follow a strain.", "known_error": "It reads high. For about 35 chalcogenides, the value at 300 K was a median 1.3 times the measured one, and 1.1 to 2.1 for eight in ten. Such cells' Young's moduli average about 14% under the measured ones, so the speeds are probably a little low.", "longitudinal_and_transverse_speeds_km_per_s": [2.19, 1.14], "at_300_k_w_per_m_k": 0.23, "at_high_temperature_w_per_m_k": 0.23}, "thermodynamics": {"method": "Our harmonic sums over the same r²SCAN+rVV10 modes of our DFT code, at constant volume.", "known_error": "They weren't checked against measurements. They leave out anharmonicity, expansion, the glass transition and the configurational entropy.", "heat_capacity_j_per_g_k": {"100 K": 0.172, "150 K": 0.188, "200 K": 0.195, "250 K": 0.199, "300 K": 0.201, "400 K": 0.202, "500 K": 0.203, "600 K": 0.204}, "vibrational_entropy_at_300_k_j_per_k_and_mole_of_atoms": 50.6, "zero_point_energy_mev_per_atom": 17.3}, "vibrations": {"method": "Our sums over the same harmonic r²SCAN+rVV10 modes and Allen–Feldman diffusivities of our DFT code, with the cells pooled. A participation ratio is 1 where all atoms share a mode's energy equally.", "known_error": "They weren't checked against measurements. In four cells of various glasses, VASP's wavenumbers agreed within about 5 cm⁻¹ (root mean square). So small a cell describes the lowest band poorly, and overstates a localised mode's participation ratio.", "columns": ["per cent of the modes", "their mean diffusivity in mm²/s", "per cent of the conductivity at 300 K", "their mean participation ratio at Γ", "per cent of the infrared intensity at Γ, by the Born charges of cell 3"], "by_wavenumber_per_cm": {"0 to 20": [4.2, 0.432, 15.5, 0.43, 1.0], "20 to 40": [13.5, 0.254, 29.0, 0.51, 4.0], "40 to 60": [17.3, 0.176, 25.6, 0.49, 12.9], "60 to 80": [16.7, 0.118, 16.5, 0.44, 13.3], "80 to 100": [10.3, 0.067, 5.8, 0.28, 13.8], "100 to 120": [5.9, 0.034, 1.7, 0.14, 21.0], "120 to 140": [8.3, 0.038, 2.6, 0.2, 12.2], "140 to 160": [9.1, 0.028, 2.1, 0.17, 8.7], "160 to 180": [7.3, 0.017, 1.0, 0.1, 6.3], "180 to 200": [1.7, 0.002, 0.0, 0.03, 1.9], "200 to 220": [3.1, 0.003, 0.1, 0.04, 2.4], "220 to 240": [2.3, 0.003, 0.1, 0.03, 2.0], "240 to 260": [0.1, 0.0, 0.0, 0.02, 0.4], "260 to 280": [0.1, 0.0, 0.0, 0.02, 0.0]}}, "run_times": ["r²SCAN+rVV10 relaxation, perturbation theory and Allen–Feldman sums in our DFT code, 5 runs (100 atoms): 3,262 to 3,789 s each on 16 vCPUs (AMD EPYC).", "r²SCAN+rVV10 relaxation, perturbation theory with a field and Allen–Feldman sums in our DFT code (100 atoms): 3,538 s on 16 vCPUs (AMD EPYC)."]}